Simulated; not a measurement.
{"formula": "AgCr2S4", "space_group": "Fd-3m", "property": "surface energy and work function", "of": {"face": "(1 0 0)", "terminations": ["half a plane of Ag, with 2 S at 1.12 Å beneath it as cut", "half a plane of Ag, with 2 S at 1.12 Å beneath it as cut"]}, "method": {"name": "r²SCAN on a slab", "program": "dft", "known_error": "In our r²SCAN tests on four faces of Fe and Ni, work functions were 0.25 to 1.0 eV too low, and Fe's mean surface energy matched measurement; other magnets' are untested."}, "notes": ["The slab was started in the crystal's magnetic order, and no other was tried at the face.", "The surface stress is rough: in our test on one face of a metal, it went from 0.8 to 1.9 N/m with the mesh and the thickness.", "The moments are sizes, for each element's outermost atoms, however deep those lie. Each is within a sphere whose radius is about 0.4 of its atom's shortest bond, so a change in that bond at the face changes the value by that alone.", "The cut leaves half of one plane on each side, and a face that ends in a whole plane can have very different values.", "The cut breaks 7.8 Cr–S (2.40 Å) and 3.9 Ag–S (2.44 Å) bonds per nm², for the two new faces together.", "The slab's two sides end in the same planes, but their atoms may lie differently, so its energy and stress are their means, and any pair of numbers has one for each.", "The slab is bare and stoichiometric. A learned potential (PET-OMat) chose its cut and starting positions, from which r²SCAN relaxed it, with its middle held. A reconstruction may have been missed, and no other thickness was tried.", "The remaining notes are on the crystal's structure and ground state.", "Without a U, r²SCAN can turn an insulating sulfide or selenide with moments into a metal, as r²SCAN did GaV₄S₈ in our tests, though most such metals had no gap in HSE06 either.", "r²SCAN can give a metal moments that are too large, or that the real one lacks, and can choose the wrong order."], "caution": "The crystal's structure or ground state is in some doubt; see the notes after the results.", "values": {"mean_surface_energy_J_per_m2": 0.67, "work_function_eV": [5.61, 5.48], "mean_tensile_surface_stress_averaged_over_directions_N_per_m": 0.4, "outer_atoms_move_out_from_slab_middle_A": [{"Ag": -0.67}, {"Ag": -0.4}], "moment_within_spheres_of_topmost_atoms_μB": [{"Cr": 2.5}, {"Cr": 2.5}], "their_moment_within_spheres_in_the_crystal_μB": [{"Cr": 2.72}, {"Cr": 2.72}]}, "structure": {"origin_choice": 2, "cell": {"a": 10.142}, "sites": [["Ag", "8a", 0.125, 0.125, 0.125], ["Cr", "16d", 0.5, 0.5, 0.5], ["S", "32e", 0.2641, 0.2641, 0.2641]], "relaxed_in": "r²SCAN", "starting_structure": "a calculated one from the Materials Project", "slab": {"atoms": 84, "thickness_A": 15.2, "surface_cell": {"a": 7.17, "b": 14.34, "gamma": 90.0}}}, "ground_state": {"method": "r²SCAN", "program": "dft", "energy_above_hull_meV_per_atom": 5, "magnetic_order": "ferromagnetic"}, "notes_on_the_results": {"notes": ["Another cut of this face gives 0.68 J/m², as the mean of its two sides.", "The remaining notes are on the crystal's structure and ground state.", "Learned potentials relaxed some other structures of this formula and put them higher, and DFT didn't calculate them, so one may still be lower."]}, "run_times": {"this_property": ["The learned potential PET-OMat, first guess at the structure, which DFT may not use (14 atoms): 8 s on 4 vCPUs (AMD EPYC).", "The learned potential PET-OMat, screening and relaxations of candidate slabs, 3 runs (at most 96 atoms): from 93 s (1 face) to 7.0 min (7 faces) on 16 vCPUs (AMD EPYC), summing to 11 min.", "r²SCAN relaxation in a fixed cell, 6 runs (spin-polarised, cell with vacuum): from 46 s (28 atoms, 36 k-points, 5 steps) to 6.9 min (84 atoms, 18 k-points, 9 steps) on 16 vCPUs (AMD EPYC), summing to 20 min.", "r²SCAN single point, 11 runs (spin-polarised): from 34 s (28 atoms, 64 k-points, cell with vacuum) to 6.6 min (84 atoms, 32 k-points, cell with vacuum) on 16 vCPUs (AMD EPYC), summing to 26 min.", "Together these used 15 vCPU-hours.", "These runs were for 6 cuts of its faces together."]}}